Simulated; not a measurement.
{"formula": "Bi2Mo2O9", "space_group": "P2_1/c", "property": "the optical frequencies, with the atoms that move in each", "method": {"name": "lattice dynamics at Γ, starting from the crystal as relaxed in PBE+U (U = 4.38 eV on Mo)", "program": "our DFT code", "run_in": "PBE+U", "as_run": ["Our DFT code calculated the vibrations at Γ by perturbation theory in PBE+U, for the relaxed crystal."], "in_general": "The harmonic frequencies at the zone centre of the primitive cell are calculated in the ground state's own method and magnetic order, for a metal or an insulator. They leave out the longitudinal shift, anharmonicity and the rest of the zone, so they can't show that a crystal is stable. Against 15 or more crystals' measurements, r²SCAN's and HSE06's highest frequency was typically 2 or 3% off, more if soft. Our DFT code gives the force constants, or VASP the forces on displaced atoms, from which our own scripts take them. The scripts impose the crystal's symmetry and the acoustic sum rule, and find the modes."}, "notes": ["Our DFT code calculated the vibrations at Γ by perturbation theory in PBE+U, for the relaxed crystal."], "values": {"lowest_optical_vibration_at_Γ_in_cm⁻¹": 29, "highest_vibration_at_Γ_without_the_longitudinal_shift_in_cm⁻¹": 898}, "structure": {"cell": {"a": 12.036, "b": 10.994, "c": 17.093, "beta": 134.5}, "sites": [["Bi", "4e", 0.002, 0.1238, 0.2424], ["Bi", "4e", 0.3398, 0.6191, 0.2523], ["Bi", "4e", 0.3451, 0.6248, 0.6055], ["Bi", "4e", 0.3601, 0.1202, 0.5998], ["Mo", "4e", 0.0051, 0.6252, 0.9219], ["Mo", "4e", 0.009, 0.6291, 0.5911], ["Mo", "4e", 0.3262, 0.6231, 0.9171], ["Mo", "4e", 0.3372, 0.1309, 0.9212], ["O", "4e", 0.0766, 0.2426, 0.6763], ["O", "4e", 0.0789, 0.5071, 0.898], ["O", "4e", 0.0878, 0.0073, 0.9045], ["O", "4e", 0.0982, 0.7438, 0.6955], ["O", "4e", 0.1355, 0.204, 0.0333], ["O", "4e", 0.1491, 0.0575, 0.5989], ["O", "4e", 0.1583, 0.568, 0.6026], ["O", "4e", 0.1701, 0.6846, 0.058], ["O", "4e", 0.206, 0.5142, 0.8104], ["O", "4e", 0.2157, 0.2525, 0.8961], ["O", "4e", 0.219, 0.7452, 0.9081], ["O", "4e", 0.2272, 0.0098, 0.8249], ["O", "4e", 0.4249, 0.547, 0.0425], ["O", "4e", 0.4414, 0.0706, 0.0566], ["O", "4e", 0.454, 0.6873, 0.9071], ["O", "4e", 0.4593, 0.1825, 0.9061], ["O", "4e", 0.4661, 0.737, 0.7536], ["O", "4e", 0.4741, 0.0089, 0.7474]], "relaxed_in": "PBE+U (U = 4.38 eV on Mo)", "starting_structure": "a measured one from the Crystallography Open Database"}, "notes_on_the_results": {"notes": ["Optical vibrations at Γ in cm⁻¹, each with the element that has the largest share of its kinetic energy: 29 (86% Bi), 30 (95% Bi), 32 (72% Bi), 32 (71% Bi), 35 (95% Bi), 37 (73% Bi), 39 (84% Bi), 40 (63% Bi), 41 (83% Bi), 41 (77% Bi), 44 (71% Bi), 46 (84% Bi), 47 (61% Bi), 47 (68% Bi), 47 (62% Bi), 49 (43% Mo), 54 (68% Bi), 55 (53% Bi), 55 (80% Bi), 56 (61% Bi), 56 (48% Bi), 57 (88% Bi), 58 (56% Bi), 59 (46% Bi), 59 (76% Bi), 62 (73% Bi), 62 (70% Bi), 64 (48% Bi), 64 (59% Bi), 64 (60% Bi), 64 (44% Mo), 65 (43% Bi), 66 (45% Bi), 68 (42% Mo), 68 (73% Bi), 69 (65% Bi), 70 (40% Bi), 70 (46% Mo), 72 (58% Bi), 73 (41% Mo), 74 (39% Bi), 75 (43% Bi), 76 (75% Bi), 76 (62% Bi), 76 (54% Bi), 80 (43% Mo), 80 (41% Bi), 80 (49% Mo), 81 (43% Mo), 82 (48% Bi), 83 (52% Bi), 85 (47% Mo), 85 (60% Bi), 86 (35% Bi), 88 (40% Mo), 88 (55% Mo), 89 (37% Bi), 90 (39% Mo), 93 (55% Bi), 94 (47% Bi), 95 (44% Mo), 96 (40% O), 96 (37% Bi), 98 (38% Mo), 98 (58% O), 100 (47% Mo), 100 (43% Bi), 100 (53% Mo), 105 (44% Mo), 106 (40% Bi), 107 (36% Bi), 107 (45% O), 108 (43% Mo), 110 (46% O), 110 (41% Mo), 112 (34% Bi), 112 (51% Bi), 113 (46% Mo), 115 (44% O), 117 (41% O), 117 (49% O), 118 (50% O), 120 (43% O), 120 (39% Bi), 121 (46% Mo), 126 (49% Bi), 129 (52% O), 130 (41% O), 130 (43% O), 131 (39% O), 132 (64% O), 133 (57% O), 133 (47% O), 135 (44% Mo), 141 (63% O), 141 (46% Bi), 142 (72% O), 144 (74% O), 151 (70% O), 153 (66% O), 153 (83% O), 155 (86% O), 156 (77% O), 158 (91% O), 158 (73% O), 163 (82% O), 164 (83% O), 165 (83% O), 165 (87% O), 166 (78% O), 169 (90% O), 169 (82% O), 170 (87% O), 172 (84% O), 173 (83% O), 174 (88% O), 174 (84% O), 182 (85% O), 182 (82% O), 183 (85% O), 184 (94% O), 185 (88% O), 188 (90% O), 190 (85% O), 190 (90% O), 190 (85% O), 190 (86% O), 191 (89% O), 194 (94% O), 197 (91% O), 201 (81% O), 204 (83% O), 205 (93% O), 207 (87% O), 207 (91% O), 209 (86% O), 211 (80% O), 215 (94% O), 222 (91% O), 222 (86% O), 228 (84% O), 229 (90% O), 230 (86% O), 237 (90% O), 242 (91% O), 245 (87% O), 245 (90% O), 252 (88% O), 253 (91% O), 256 (87% O), 256 (88% O), 257 (88% O), 259 (89% O), 261 (88% O), 271 (83% O), 272 (94% O), 273 (90% O), 276 (95% O), 276 (92% O), 277 (87% O), 277 (93% O), 279 (88% O), 281 (83% O), 282 (93% O), 284 (98% O), 288 (93% O), 288 (99% O), 289 (89% O), 289 (98% O), 292 (87% O), 294 (93% O), 294 (84% O), 298 (97% O), 299 (94% O), 301 (95% O), 302 (96% O), 304 (91% O), 305 (98% O), 305 (94% O), 313 (96% O), 313 (93% O), 313 (91% O), 317 (97% O), 318 (96% O), 320 (92% O), 322 (97% O), 324 (94% O), 325 (97% O), 325 (98% O), 328 (97% O), 330 (95% O), 330 (98% O), 334 (97% O), 335 (94% O), 338 (96% O), 340 (93% O), 342 (96% O), 342 (92% O), 344 (96% O), 345 (92% O), 346 (92% O), 347 (94% O), 349 (97% O), 351 (94% O), 351 (95% O), 352 (94% O), 352 (96% O), 354 (94% O), 356 (94% O), 357 (94% O), 359 (93% O), 360 (94% O), 361 (93% O), 363 (95% O), 363 (94% O), 365 (98% O), 366 (96% O), 366 (95% O), 368 (91% O), 369 (87% O), 370 (92% O), 371 (94% O), 374 (96% O), 376 (90% O), 376 (93% O), 377 (89% O), 377 (88% O), 379 (91% O), 385 (90% O), 397 (99% O), 399 (98% O), 401 (98% O), 402 (98% O), 413 (98% O), 415 (97% O), 441 (92% O), 441 (92% O), 441 (92% O), 476 (93% O), 479 (95% O), 495 (95% O), 547 (98% O), 549 (98% O), 569 (97% O), 570 (97% O), 681 (77% O), 681 (76% O), 689 (77% O), 692 (78% O), 698 (75% O), 702 (76% O), 704 (77% O), 712 (77% O), 713 (79% O), 713 (78% O), 713 (78% O), 717 (78% O), 723 (78% O), 727 (77% O), 729 (78% O), 734 (76% O), 734 (77% O), 735 (79% O), 737 (79% O), 738 (78% O), 740 (77% O), 741 (77% O), 747 (77% O), 748 (79% O), 749 (77% O), 757 (80% O), 759 (78% O), 760 (80% O), 760 (79% O), 762 (78% O), 770 (79% O), 771 (80% O), 773 (79% O), 774 (80% O), 784 (81% O), 784 (81% O), 785 (80% O), 797 (81% O), 802 (82% O), 803 (81% O), 810 (85% O), 818 (86% O), 825 (86% O), 832 (85% O), 839 (90% O), 850 (93% O), 860 (91% O), 862 (93% O), 865 (99% O), 867 (98% O), 868 (99% O), 871 (98% O), 871 (93% O), 874 (97% O), 875 (97% O), 876 (93% O), 876 (96% O), 879 (93% O), 880 (93% O), 891 (89% O), 893 (92% O), 894 (91% O), 896 (90% O), 898 (87% O). In a polar crystal these are the transverse frequencies.", "Each element's frequency in cm⁻¹, if one of its atoms moved in every primitive cell, all in step, with the other atoms held, as a root mean square over sites and directions: Bi 106, Mo 384 and O 467. The root mean square of all the frequencies at Γ, with the three acoustic ones as zero, is 419 cm⁻¹."]}, "run_times": {"this_calculation": ["Our DFT code, PBE+U DFPT Γ-point phonons with their ground state (104 atoms, 12 k-points): 11 h on 16 vCPUs (AMD EPYC)."]}}